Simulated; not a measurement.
{"formula": "Na2Ti6O13", "space_group": "C2/m", "property": "relaxed structure and ground state", "method": {"name": "revPBE", "program": "dft", "in_general": "The crystal is relaxed with density functional theory in a plane-wave PAW code, using revPBE, a GGA functional, with spin. DFT starts from a learned potential's guess (PET-MAD or PET-OMat) where that lies near the starting structure, and from the starting structure too where the guess goes far. A few collinear magnetic orders are tried wherever a moment survives, and the relaxation keeps the starting symmetry unless such an order lowers it. All this is at 0 K, for perfectly ordered crystals, without zero-point energy, spin–orbit coupling, a Hubbard U or long-range dispersion forces."}, "values": {"volume_Å3_per_atom": 12.77, "density_g_per_cm3": 3.35, "formation_energy_eV_per_atom": -2.76, "band_gap_eV": 2.97, "least_direct_gap_eV": 2.98, "magnetic_order": "none"}, "structure": {"cell": {"a": 15.428, "b": 3.774, "c": 9.346, "beta": 99.63}, "sites": [["Na", "4i", 0.4626, 0, 0.2655], ["Ti", "4i", 0.115, 0, 0.094], ["Ti", "4i", 0.1666, 0, 0.4351], ["Ti", "4i", 0.2261, 0, 0.7703], ["O", "2a", 0, 0, 0], ["O", "4i", 0.0721, 0, 0.2899], ["O", "4i", 0.1275, 0, 0.6113], ["O", "4i", 0.1608, 0, 0.9089], ["O", "4i", 0.2414, 0, 0.2436], ["O", "4i", 0.2974, 0, 0.5716], ["O", "4i", 0.3553, 0, 0.8853]], "relaxed_in": "revPBE", "starting_structure": "a measured one from the Crystallography Open Database", "before_relaxation": {"space_group": "C2/m", "cell": {"a": 15.11, "b": 3.744, "c": 9.169, "beta": 98.98}, "sites": [["Na", "4i", 0.4611, 0, 0.2658], ["Ti", "4i", 0.1144, 0, 0.0973], ["Ti", "4i", 0.1663, 0, 0.4364], ["Ti", "4i", 0.228, 0, 0.7709], ["O", "2a", 0, 0, 0], ["O", "4i", 0.0705, 0, 0.2924], ["O", "4i", 0.1266, 0, 0.6141], ["O", "4i", 0.1637, 0, 0.9132], ["O", "4i", 0.24, 0, 0.2447], ["O", "4i", 0.297, 0, 0.5713], ["O", "4i", 0.3567, 0, 0.883]]}}, "measured": ["Measured at an unlisted temperature: a = 15.110 Å, b = 3.744 Å, c = 9.169 Å and β = 98.98° (Kataoka et al., Chemistry of Materials, 2011; COD 4000748). The relaxed volume is 4.7% larger. In the measured cell, the relaxed fractional coordinates put every atom within 0.06 Å of its measured place."], "notes_on_the_results": {"notes": ["Relaxed Na₂Ti₆O₁₃: space group C2/m, 21 atoms in the primitive cell, 12.77 Å³ per atom, 3.35 g/cm³", "Neighbours: Na has 6 O (2 at 2.52, 2 at 2.71 and 2 at 2.97 Å) [2 more O at 3.25 Å]. Ti1, Ti2 and Ti3 have 6 O at 1.77 to 2.31 Å [TiO₆ octahedron, uneven bonds, angles 77 to 109°]. O1 has 2 Ti at 1.84 Å (180° apart). O2 has 2 Ti at 1.82 and 2.05 Å (109° apart) and 2 Na at 2.52 Å. O3 has 2 Ti at 1.85 and 1.94 Å (111° apart) and 2 Na at 2.71 Å. O4 has 2 Ti at 1.77 and 1.98 Å (166° apart) and 2 Na at 2.97 Å. O5 has 4 Ti (2 at 1.96, 1 at 2.20 and 1 at 2.28 Å, the nearest two 148° apart). O6 has 4 Ti (2 at 1.97, 1 at 2.20 and 1 at 2.31 Å). O7 has 3 Ti (2 at 1.94 and 1 at 2.10 Å). The shortest Ti–Ti distance is 3.11 Å, Na–Ti 3.44 Å and Na–Na 3.77 Å.", "Formation energy: −2.760 eV per atom, from bcc Na (space group Im-3m), hcp Ti (space group P6_3/mmc) and O₂ molecules.", "Magnetism: no moments survive from a start with parallel spins.", "Band gap (revPBE): 2.97 eV, indirect, from a point near k = (0.35, 0.42, −0.27) to a point near k = (1, 0.33, 0). The least direct gap is 2.98 eV, at a point near k = (1, 0.33, 0). Here k is in the reciprocal axes of the conventional cell."]}, "run_times": {"this_calculation": ["revPBE single point, 2 runs (21 atoms): 9 s (48 k-points, spin-polarised) and 17 s (144 k-points) on 4 vCPUs (AMD EPYC).", "revPBE relaxation (21 atoms, 48 k-points, 7 steps): 7 s on 16 vCPUs (AMD EPYC).", "revPBE single point with band energies (21 atoms, 36 k-points, bands at 90 k-points): 8 s on 16 vCPUs (AMD EPYC).", "revPBE single point with band energies (21 atoms, 36 k-points, bands at 38 k-points): 15 s on 4 vCPUs (AMD EPYC).", "Together these used 6.7 vCPU-minutes."]}}